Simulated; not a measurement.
{"formula": "CrFe2Pd8", "space_group": "C2/m", "property": "magnetocrystalline anisotropy and orbital moments", "method": {"name": "r²SCAN with spin–orbit coupling, in the projected form, by second variation, summed by tetrahedra, without the spins' canting", "program": "dft", "known_error": "On 20 ferromagnetic metals in our tests, given their measured structures and orders, it had the measured easy direction for 16 and the anisotropy constant within a factor of two for 10, but another order can reverse its sign. r²SCAN has no unique form for spins that can tilt. On 60 random magnets with small cells, in the DFT code but with smearing, older PAW data and coarser k-meshes, the spin–orbit part in its multicollinear form, which we trust less, differed from the projected form's by a median of 21%, and had the other sign for 6."}, "notes": ["In the calculated order, spins are parallel out to 2.95 Å, and opposed in all of the Cr–Fe pairs at 3.79 Å and in none of the Cr–Cr pairs at 3.94 Å. The real crystal's pattern can be another.", "The anisotropy field is 2K/M, the magnetic hardness is √(K/μ₀M²), and the bound on the energy product is for a coercivity as large as that field.", "The anisotropy is for 0 K, and includes the dipolar energy. We haven't tested the orbital moments against measurements.", "An element's sites are numbered as they come in the structure.", "The remaining notes are on the crystal's structure and ground state.", "r²SCAN puts the magnetic metals Cr, Fe and Co too low in energy beside many of their compounds, so one that has been made can seem unstable, most of all where that element is among its competing phases.", "r²SCAN can give a metal moments that are too large, or that the real one lacks, and can choose the wrong order."], "values": {"anisotropy_constant_MJ_per_m3": 0.65, "anisotropy_energy_meV_per_magnetic_atom": 0.21, "easy_axis": "b", "hard_axis": "[1 0 0.37]", "direction_is_clear_of_the_k_point_error": true, "anisotropy_field_T": 4.8, "magnetic_hardness_parameter": 2.68, "bound_on_the_energy_product_kJ_per_m3": 22, "spin_magnetisation_T": 0.34, "orbital_moments_μB": {"spins along b": {"Cr": 0.013, "Fe": 0.059, "Pd1": 0.03, "Pd2": 0.027, "Pd3": 0.03, "Pd4": 0.023}, "spins along [0.06 0 1]": {"Cr": 0.009, "Fe": 0.061, "Pd1": 0.025, "Pd2": 0.027, "Pd3": 0.025, "Pd4": 0.025}}}, "structure": {"cell": {"a": 13.769, "b": 3.936, "c": 6.164, "beta": 106.98}, "sites": [["Cr", "2a", 0, 0, 0], ["Fe", "4i", 0.277, 0, 0.349], ["Pd", "4i", 0.0996, 0, 0.4603], ["Pd", "4i", 0.1802, 0, 0.918], ["Pd", "4i", 0.3538, 0, 0.7947], ["Pd", "4i", 0.4557, 0, 0.2673]], "relaxed_in": "r²SCAN", "starting_structure": "a calculated one from the Alexandria database"}, "ground_state": {"method": "r²SCAN", "program": "dft", "energy_above_hull_meV_per_atom": 6, "magnetic_order": "ferrimagnetic"}, "notes_on_the_results": {"notes": ["Spin–orbit coupling is added to the collinear state by second variation. In r²SCAN the spin moments within atomic spheres are Cr −3.41, Fe 3.49, Pd1 0.23, Pd2 0.21, Pd3 0.23, Pd4 0.16 μB. The magnetic atoms are taken to be those of Cr and Fe.", "The easiest direction is b. Spins along [0.06 0 1] cost 0.215 meV per magnetic atom more, and along [1 0 0.37], the hardest, 0.244. The barrier between the first two is K = 0.65 MJ/m³, to within about 0.03 from the k-points and how they are summed.", "In meV per magnetic atom, the energy along [0.06 0 1] less that along b is made of +0.164 from spin–orbit coupling in second variation with smearing, +0.022 from removing the smearing and +0.028 from the dipolar fields between the atoms (without a sample's shape). Half the change in each element's spin–orbit energy is Cr −0.011, Fe +0.021, Pd +0.142. That splits what two elements cause together equally between them, and would add up to the first part if second order were exact.", "Orbital moments are means over a site's atoms, projected on orthogonalised (Löwdin) atomic orbitals, in second variation, and positive where parallel to the atom's spin.", "The dipolar part is summed over the spin density of the run without spin–orbit coupling. It leaves out each atom's field on itself, taking an atom to be all the points that lie nearest to it.", "In its projected form, r²SCAN sees the spin density only along the direction that is being tested, so a tilt of the spins away from that direction has no exchange field. Symmetry lets the spins cant when they lie along some of these directions. The projected form leaves out the energy of that canting, which can exceed the whole anisotropy, and reverse its sign.", "The finest k-mesh has 2,160 points. The directions' energies are summed on it by tetrahedra, which have no smearing but converge more slowly with the k-mesh. The density, the spin and orbital moments and the elements' shares have a Gaussian smearing of 0.1 eV. The PAW data and the cutoff, of 561 eV, are the defaults of the DFT code."]}, "run_times": {"this_property": ["r²SCAN single point (11 atoms, 270 k-points, spin-polarised): 26 s on 8 vCPUs (Intel Xeon).", "NumPy and SciPy, dipolar sum over the spin density: 4 s on 8 vCPUs (Intel Xeon).", "r²SCAN single point with force-theorem magnetic anisotropy, continued from the converged state (11 atoms, 270 k-points, 2,160-point k-mesh for the non-self-consistent bands, spin-polarised): 4.1 min on 8 vCPUs (Intel Xeon).", "Together these used 37 vCPU-minutes."]}}